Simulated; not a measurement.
{"formula": "Pt12InSb3", "space_group": "Fmm2", "property": "relaxed structure and formation energy", "method": {"name": "r²SCAN", "program": "our DFT code", "known_error": "On alloys and other crystals with few anions or none in our tests, it missed measured formation enthalpies by 0.05 eV per atom and volumes by 1.5% on average. Its competing phases and elements may have used any of our builds. Put on one zero, their energies agreed within 0.13 meV per atom in nine of ten, but about one magnetic run in fifty ended in another state."}, "notes": ["A learned potential took the relaxation's first steps, and DFT finished it. No distortion of lower symmetry was looked for, except any that an order of spins or orbitals brings, so the crystal may be unstable against one.", "The values with spin–orbit coupling rest on a further run, with no atom moved. All the others leave it out. In our tests on six compounds, our DFT code and VASP differed by 0.01 eV per atom on average in the coupling's effect on the formation energy.", "The hull is built from a list of measured and predicted phases of these elements, in the same method. Most of those were relaxed by a learned potential and then loosely by DFT, which in a few left the potential's cell as it was.", "In our tests the cohesive energies of 22 transition metals missed by 0.4 eV per atom on average, and a compound carries its elements' errors in proportion.", "The states at the Fermi level are averaged over about 0.1 eV.", "A label such as Pt1 counts that element's sites, in the structure's order.", "The formation energy is relative to fcc Pt, tetragonal In and rhombohedral Sb.", "Our list of phases has no other structure of this formula, so none was compared."], "structure": {"cell": {"a": 5.61, "b": 5.665, "c": 33.893}, "sites": [["Pt", "4a", 0, 0, 0], ["Pt", "4a", 0, 0, 0.1187], ["Pt", "4a", 0, 0, 0.2402], ["Pt", "4a", 0, 0, 0.3611], ["Pt", "8b", 0.25, 0.25, 0.0591], ["Pt", "8b", 0.25, 0.25, 0.1799], ["Pt", "8b", 0.25, 0.25, 0.3009], ["Pt", "8c", 0, 0.2457, 0.9295], ["In", "4a", 0, 0, 0.7411], ["Sb", "4a", 0, 0, 0.4946], ["Sb", "4a", 0, 0, 0.6211], ["Sb", "4a", 0, 0, 0.8613]], "relaxed_in": "r²SCAN", "before_relaxation": {"source": "a calculated one from the Alexandria database", "space_group": "Fmm2", "cell": {"a": 5.645, "b": 5.711, "c": 34.212}, "sites": [["Pt", "4a", 0, 0, 0], ["Pt", "4a", 0, 0, 0.1188], ["Pt", "4a", 0, 0, 0.2404], ["Pt", "4a", 0, 0, 0.3612], ["Pt", "8b", 0.25, 0.25, 0.0591], ["Pt", "8b", 0.25, 0.25, 0.1801], ["Pt", "8b", 0.25, 0.25, 0.3011], ["Pt", "8c", 0, 0.2455, 0.9295], ["In", "4a", 0, 0, 0.7413], ["Sb", "4a", 0, 0, 0.4947], ["Sb", "4a", 0, 0, 0.6212], ["Sb", "4a", 0, 0, 0.8614]]}}, "values": {"formation_energy_eV_per_atom": -0.253, "energy_above_hull_meV_per_atom": 61, "cohesive_energy_eV_per_atom": 5.14, "band_gap_eV": 0.0, "states_at_fermi_level_per_eV_per_atom": 0.36, "unenhanced_sommerfeld_coefficient_mJ_per_K2_per_mol_of_atoms": 0.85, "density_g_per_cm3": 17.4, "volume_Å3_per_atom": 16.83, "magnetic_order": "none", "formation_energy_with_spin_orbit_eV_per_atom": -0.214, "band_gap_with_spin_orbit_eV": 0.0, "states_at_fermi_level_with_spin_orbit_per_eV_per_atom": 0.34, "dimensions_of_bonding": 3, "is_polar": true, "nearest_neighbours_Å": {"Pt–Sb": 2.64, "Pt–Pt": 2.73, "Pt–In": 2.81}, "neighbours": {"Pt1 and Pt4": "6 Pt at 2.73 to 2.85 Å and 4 Sb at 2.81 to 2.84 Å", "Pt2": "4 Sb (2 at 2.81 and 2 at 2.83 Å) and 8 Pt (4 at 2.84 and 4 at 2.88 Å) [cuboctahedron]", "Pt3": "4 In (2 at 2.81 and 2 at 2.83 Å) and 8 Pt (4 at 2.85 and 4 at 2.86 Å) [cuboctahedron]", "Pt5": "8 Pt (2 at 2.81, 4 at 2.83 and 2 at 2.84 Å) and 4 Sb (2 at 2.90 and 2 at 2.96 Å) [cuboctahedron]", "Pt6 and Pt7": "8 Pt at 2.81 to 2.88 Å, 2 Sb at 2.82 to 2.86 Å and 2 In at 2.84 to 2.88 Å [cuboctahedron]", "Pt8": "2 Sb at 2.64 and 2.70 Å and 6 Pt at 2.73 to 2.88 Å", "In": "12 Pt at 2.81 to 2.88 Å [cuboctahedron]", "Sb1": "10 Pt at 2.64 to 2.96 Å", "Sb2": "12 Pt at 2.81 to 2.90 Å [cuboctahedron]", "Sb3": "10 Pt at 2.70 to 2.86 Å"}, "shortest_distances_of_other_pairs_Å": {"In–In": 3.99, "Sb–Sb": 3.99}, "lowest_mixture_of_other_formulas": [{"formula": "Pt5Sb2", "space_group": "Cmcm", "share_of_atoms": 0.438, "formation_energy_eV_per_atom": -0.302, "structure_is_by_analogy": true}, {"formula": "Pt5InSb", "space_group": "P4/mmm", "share_of_atoms": 0.438, "formation_energy_eV_per_atom": -0.416, "structure_is_by_analogy": true}, {"formula": "Pt", "share_of_atoms": 0.125}], "energy_above_that_mixture_meV_per_atom": 61}, "notes_on_the_results": {"notes": ["No lower state came from starting with parallel spins."]}, "run_times": {"relaxation_and_ground_state": ["The learned potential PET-MAD, first guess at the structure, which DFT may not use (16 atoms): 14 s on 4 vCPUs (Intel Xeon).", "Our DFT code, r²SCAN single point, 2 runs (16 atoms): 20 s (160 k-points, light settings) and 42 s (35 k-points, spin-polarised) on 4 vCPUs (AMD EPYC).", "Our DFT code, r²SCAN single point, 3 runs (16 atoms): from 28 s (324 k-points) to 32 s (160 k-points, spin-polarised, light settings) on 16 vCPUs, summing to 89 s.", "Our DFT code, r²SCAN relaxation (16 atoms, 160 k-points, 4 steps): 20 s on 16 vCPUs (Intel Xeon).", "Our DFT code, r²SCAN single point with band energies (16 atoms, 200 k-points, bands at 183 k-points): 23 s on 16 vCPUs (AMD EPYC).", "Our DFT code, r²SCAN single point with density of states (16 atoms, 81 k-points, 648-point k-mesh for the density of states): 43 s on 16 vCPUs (Intel Xeon).", "Our DFT code, r²SCAN+SOC single point with density of states (16 atoms, 81 k-points, 648-point k-mesh for the density of states): 2.4 min on 16 vCPUs (Intel Xeon).", "Together these used 89 vCPU-minutes."]}}